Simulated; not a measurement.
{"material": "amorphous Ba₀.₉Ta₀.₁O₁.₁₅ on monolayer MoTe₂", "family": "amorphous insulators on monolayer channels", "design": {"channel": "MoTe2", "host": "Ba", "guest": "Ta", "share": 0.1, "nitrogen": 0}, "what": "one periodic stack of amorphous Ba₀.₉Ta₀.₁O₁.₁₅ and monolayer MoTe₂, with two interfaces", "formula": "Ba51Mo12Ta6H8O70Te24", "method": "A stack is periodic, with one perfect trigonal prismatic sheet of 12 formula units between the two faces of a film of the insulator. The film was melted and quenched alone by the learned potential PET-MAD, with every mass set to 25 u, and four hydrogens on each face, which extra anions balance (two H₂O in an oxide). Restraints kept it within 21 Å, the anions apart, and each hydrogen on an anion near its face. That potential, with D3's dispersion, laid the sheet on the film and set the stack's height. Then r²SCAN+rVV10 relaxed its atoms for up to about eight steps at Γ, and r²SCAN at one other k-point lined up the sheet and the film's middle by the potentials at their atoms. The insulator's edges are medians over 6 cells of the glass alone, which PET-MAD quenched and r²SCAN relaxed. They are from PBE0 with 1/ε∞ of exact exchange, in one snapshot of PET-MAD's zero-point and 300 K vibrations. The sheet is cut from the 2H crystal, as r²SCAN+rVV10 relaxes that. Its edges are the free sheet's in HSE06, each moved as spin–orbit coupling moves r²SCAN's. The code is our DFT code, but for the crystal, the spin–orbit shifts and the glass's ε∞, which are VASP's.", "check_against_measurements": {"summary": "This method failed its check, against 20 barriers for holes by photoemission on MoS₂ and WS₂ of one or more layers. A change of insulator was 1.31 eV off (root mean square), where 0.5 was allowed and predicting no change gives 1.28. The values were 1.0 eV off, and the worst, one each of TiO₂ and ZnO, 2.5 eV. Three changes of channel on silica were 0.95 eV off, against 0.57. Six conduction edges by internal photoemission were from 0.4 eV too low to 1.4 eV too high. These figures are from before hydrogen was tethered to the anions in the melt. The channel's gap, which the barrier for electrons subtracts, is unchecked, as are the density, the permittivity and the bonds.", "properties": {}}, "caveats": ["The barriers rest on the dipoles of the film's faces, which the potential and the assumed amount of hydrogen set, and the standard errors leave that out. The potential feels no long-range field, and nothing keeps a film unpolarised. So a stack's barriers are for the film's middle, between faces whose own can differ by 2 eV. An insulator that is grown on a sheet may meet it quite differently, and its screening of the sheet's gap isn't included.", "A stack has a gap if r²SCAN gives it over 0.3 eV at its one k-point. The others are averaged in, and the mean is unsound if they are the majority.", "By our own rule, a cell is partly crystallised if its cations' strongest Bragg peak is over half a perfect crystal's. Glassy ones have 0.15 to 0.4 of it, and some lie between.", "The hybrid's gaps of these glasses can miss those of real films by about 2 eV either way. Silica's is 9.9 eV against a measured 8.9 (Afanas'ev and Stesmans, 2000).", "The quick quench leaves defects in some films, such as molecules of water, or silicon with under four anions."], "this_stack": {"electron_barrier_ev": null, "hole_barrier_ev": null, "r2scan_gap_at_one_k_point_ev": 0.134}, "mean_of_all_stacks": {"electron_barrier_ev": null, "hole_barrier_ev": null, "percent_with_a_gap": 18.75}, "partly_crystallised": false, "strongest_bragg_peak_of_the_cations": 0.333, "closest_pair_across_without_hydrogen": {"atoms": "Te–O", "angstrom": 3.04}, "hydrogens_on_no_anion": 0, "oxygens_with_two_or_more_hydrogens": 0, "quench_ps": 14.7, "structure_from_learned_potential": {"lattice_angstrom": [[12.271, 0.0, 0.0], [-6.135, 10.627, 0.0], [0.0, 0.0, 29.076]], "sites_fractional": [["Mo", 0.1848, 0.6542, 0.0604], ["Te", 0.8523, 0.3209, 0.9982], ["Te", 0.8526, 0.3199, 0.1214], ["Mo", 0.3527, 0.987, 0.0589], ["Te", 0.0188, 0.6525, 0.9983], ["Te", 0.0195, 0.6533, 0.1228], ["Mo", 0.1866, 0.156, 0.0591], ["Te", 0.8521, 0.8192, 0.001], ["Te", 0.8508, 0.8189, 0.1221], ["Mo", 0.3538, 0.4863, 0.0592], ["Te", 0.0168, 0.1518, 0.9986], ["Te", 0.0192, 0.1538, 0.1217], ["Mo", 0.519, 0.8209, 0.0599], ["Te", 0.185, 0.4864, 0.9993], ["Te", 0.1878, 0.4876, 0.1212], ["Mo", 0.5187, 0.3216, 0.0589], ["Te", 0.1839, 0.9858, 0.9981], ["Te", 0.1835, 0.986, 0.1192], ["Mo", 0.6835, 0.6517, 0.0601], ["Te", 0.3529, 0.32, 0.9966], ["Te", 0.3524, 0.3207, 0.1213], ["Mo", 0.8498, 0.9873, 0.0609], ["Te", 0.5193, 0.6539, 0.9976], ["Te", 0.5177, 0.6538, 0.1212], ["Mo", 0.6864, 0.1527, 0.0595], ["Te", 0.3518, 0.8191, 0.9981], ["Te", 0.3521, 0.821, 0.1217], ["Mo", 0.8531, 0.4881, 0.0602], ["Te", 0.5203, 0.1548, 0.9974], ["Te", 0.5203, 0.1547, 0.1194], ["Mo", 0.0182, 0.817, 0.0603], ["Te", 0.6864, 0.4876, 0.9976], ["Te", 0.6853, 0.4863, 0.1212], ["Mo", 0.0184, 0.3197, 0.0602], ["Te", 0.6848, 0.9862, 0.9977], ["Te", 0.6832, 0.9862, 0.1225], ["O", 0.4569, 0.9302, 0.579], ["O", 0.3036, 0.4366, 0.7759], ["Ba", 0.3979, 0.2454, 0.3282], ["O", 0.9538, 0.3138, 0.2872], ["O", 0.5965, 0.7415, 0.7244], ["Ba", 0.0949, 0.9431, 0.4541], ["O", 0.2283, 0.5572, 0.88], ["Ba", 0.5648, 0.3545, 0.6299], ["Ba", 0.9645, 0.0402, 0.5479], ["O", 0.5432, 0.6456, 0.4282], ["Ba", 0.4655, 0.4886, 0.7142], ["O", 0.3526, 0.2787, 0.247], ["O", 0.3855, 0.0432, 0.481], ["Ba", 0.9704, 0.602, 0.8707], ["O", 0.1973, 0.053, 0.3729], ["O", 0.413, 0.4092, 0.5102], ["O", 0.763, 0.0486, 0.251], ["Ba", 0.3337, 0.1715, 0.5318], ["O", 0.3508, 0.6677, 0.5407], ["O", 0.4264, 0.0655, 0.2985], ["O", 0.6164, 0.6219, 0.307], ["Ta", 0.709, 0.3211, 0.4276], ["O", 0.3851, 0.965, 0.684], ["O", 0.1189, 0.9146, 0.2451], ["O", 0.1713, 0.2509, 0.3457], ["Ba", 0.76, 0.8488, 0.413], ["Ba", 0.7283, 0.5131, 0.7953], ["Ba", 0.784, 0.8508, 0.8881], ["Ba", 0.549, 0.4995, 0.2354], ["O", 0.9455, 0.8786, 0.3596], ["Ba", 0.156, 0.2078, 0.7764], ["Ba", 0.1387, 0.795, 0.722], ["O", 0.7582, 0.1584, 0.8731], ["O", 0.6446, 0.1949, 0.6235], ["O", 0.9718, 0.8708, 0.7146], ["Ba", 0.6406, 0.5472, 0.4884], ["Ba", 0.8368, 0.1632, 0.6252], ["O", 0.2351, 0.0323, 0.79], ["Ba", 0.1738, 0.0419, 0.6441], ["O", 0.4348, 0.7272, 0.2176], ["Ba", 0.0278, 0.2968, 0.8839], ["Ba", 0.5274, 0.9396, 0.2667], ["Ba", 0.7937, 0.8507, 0.2775], ["O", 0.756, 0.8821, 0.7961], ["Ta", 0.6293, 0.2317, 0.8499], ["Ba", 0.8496, 0.4146, 0.5582], ["Ba", 0.0889, 0.4551, 0.3471], ["O", 0.5088, 0.2823, 0.8349], ["Ba", 0.193, 0.5549, 0.7912], ["O", 0.8125, 0.8631, 0.6113], ["O", 0.1638, 0.595, 0.7056], ["O", 0.0071, 0.3398, 0.803], ["O", 0.6599, 0.1385, 0.4267], ["Ba", 0.1541, 0.342, 0.6735], ["O", 0.4007, 0.1167, 0.6113], ["Ba", 0.7658, 0.5554, 0.3422], ["Ba", 0.2681, 0.4333, 0.5591], ["Ba", 0.4154, 0.0102, 0.3996], ["O", 0.0175, 0.0522, 0.2888], ["O", 0.7561, 0.3882, 0.871], ["O", 0.6282, 0.8902, 0.3342], ["Ba", 0.4324, 0.1565, 0.7455], ["O", 0.8712, 0.3538, 0.4043], ["Ba", 0.2953, 0.0921, 0.8723], ["Ba", 0.9072, 0.4743, 0.2472], ["O", 0.6556, 0.3754, 0.2758], ["Ba", 0.1468, 0.615, 0.617], ["Ba", 0.2597, 0.8375, 0.5261], ["O", 0.8658, 0.8288, 0.4839], ["O", 0.1333, 0.1637, 0.4767], ["O", 0.1265, 0.2049, 0.6052], ["Ba", 0.4711, 0.6621, 0.3459], ["O", 0.0457, 0.7343, 0.6412], ["Ba", 0.8081, 0.93, 0.6947], ["O", 0.1374, 0.5789, 0.2162], ["O", 0.5724, 0.5885, 0.7955], ["Ba", 0.9662, 0.2377, 0.4562], ["O", 0.5998, 0.9597, 0.6529], ["O", 0.6723, 0.4568, 0.7065], ["Ta", 0.5885, 0.7491, 0.7924], ["Ba", 0.3381, 0.0839, 0.2232], ["Ba", 0.8204, 0.1271, 0.7877], ["Ta", 0.0549, 0.0693, 0.3513], ["Ba", 0.1315, 0.2721, 0.2525], ["O", 0.9765, 0.6212, 0.7791], ["O", 0.2077, 0.2482, 0.8654], ["Ba", 0.2951, 0.3353, 0.4311], ["O", 0.8171, 0.6548, 0.2431], ["Ba", 0.3549, 0.661, 0.4579], ["O", 0.1892, 0.8302, 0.8815], ["O", 0.4481, 0.7805, 0.7859], ["O", 0.5783, 0.2981, 0.3881], ["Ba", 0.4139, 0.7634, 0.6991], ["Ta", 0.2848, 0.6346, 0.2488], ["O", 0.3014, 0.7412, 0.2973], ["Ba", 0.8261, 0.6722, 0.6651], ["Ba", 0.5461, 0.7613, 0.5924], ["O", 0.9747, 0.0582, 0.8497], ["O", 0.9873, 0.5885, 0.3256], ["O", 0.9372, 0.1763, 0.708], ["Ba", 0.4146, 0.8398, 0.8686], ["O", 0.3853, 0.5645, 0.6377], ["O", 0.9323, 0.088, 0.3862], ["O", 0.8478, 0.1766, 0.5342], ["O", 0.7793, 0.5071, 0.4293], ["O", 0.85, 0.707, 0.8594], ["O", 0.6654, 0.2142, 0.7889], ["O", 0.235, 0.7892, 0.4272], ["O", 0.309, 0.2429, 0.7003], ["O", 0.5071, 0.0793, 0.8791], ["O", 0.561, 0.7469, 0.8596], ["O", 0.1339, 0.956, 0.5468], ["Ba", 0.7824, 0.1447, 0.3394], ["Ba", 0.9236, 0.7477, 0.5584], ["O", 0.6752, 0.3149, 0.4916], ["Ba", 0.403, 0.4573, 0.8575], ["O", 0.2877, 0.5022, 0.2789], ["Ba", 0.99, 0.8717, 0.8002], ["Ta", 0.4952, 0.0326, 0.6311], ["Ba", 0.1385, 0.8194, 0.322], ["Ba", 0.6122, 0.0903, 0.5119], ["O", 0.729, 0.5269, 0.5823], ["O", 0.0283, 0.6191, 0.5261], ["O", 0.1693, 0.4495, 0.4374], ["O", 0.9702, 0.4004, 0.6331], ["Ba", 0.9209, 0.4252, 0.7197], ["Ba", 0.021, 0.591, 0.4405], ["H", 0.6143, 0.2851, 0.2791], ["H", 0.077, 0.9599, 0.255], ["H", 0.8312, 0.1315, 0.2435], ["H", 0.8944, 0.7089, 0.2268], ["H", 0.7124, 0.1072, 0.899], ["H", 0.2387, 0.5661, 0.9128], ["H", 0.1774, 0.8278, 0.9143], ["H", 0.0629, 0.1158, 0.8602]]}, "structure_after_r2scan": {"lattice_angstrom": [[12.271, 0.0, 0.0], [-6.135, 10.627, 0.0], [0.0, 0.0, 29.076]], "sites_fractional": [["Mo", 0.2098, 0.6268, 0.061], ["Te", 0.8753, 0.2918, 0.9997], ["Te", 0.8779, 0.2923, 0.1237], ["Mo", 0.3807, 0.9591, 0.0595], ["Te", 0.0428, 0.6228, 0.9987], ["Te", 0.0442, 0.6267, 0.1234], ["Mo", 0.2106, 0.1295, 0.0593], ["Te", 0.8763, 0.7916, 0.9982], ["Te", 0.8768, 0.7909, 0.1232], ["Mo", 0.3802, 0.4577, 0.0591], ["Te", 0.0417, 0.1251, 0.998], ["Te", 0.0446, 0.1247, 0.123], ["Mo", 0.5403, 0.7902, 0.0604], ["Te", 0.2097, 0.4576, 0.9997], ["Te", 0.2136, 0.4588, 0.1217], ["Mo", 0.5427, 0.2897, 0.0599], ["Te", 0.2103, 0.959, 0.9994], ["Te", 0.2081, 0.9567, 0.1188], ["Mo", 0.711, 0.6272, 0.0601], ["Te", 0.3792, 0.2921, 0.9967], ["Te", 0.3777, 0.2924, 0.1216], ["Mo", 0.8784, 0.958, 0.0609], ["Te", 0.5449, 0.6266, 0.9975], ["Te", 0.5435, 0.626, 0.1213], ["Mo", 0.7099, 0.1267, 0.0618], ["Te", 0.3758, 0.7907, 0.9981], ["Te", 0.3761, 0.7928, 0.123], ["Mo", 0.8784, 0.4592, 0.0612], ["Te", 0.5464, 0.1261, 0.9976], ["Te", 0.5423, 0.1246, 0.1229], ["Mo", 0.0388, 0.7875, 0.0596], ["Te", 0.7113, 0.4588, 0.9986], ["Te", 0.7091, 0.4585, 0.1218], ["Mo", 0.0419, 0.2897, 0.0611], ["Te", 0.7095, 0.9599, 0.0004], ["Te", 0.7091, 0.9565, 0.1227], ["O", 0.4525, 0.9487, 0.5796], ["O", 0.3022, 0.4571, 0.7778], ["Ba", 0.3925, 0.2621, 0.3284], ["O", 0.935, 0.3057, 0.2862], ["O", 0.5982, 0.7562, 0.7245], ["Ba", 0.0899, 0.9431, 0.4517], ["O", 0.2179, 0.5746, 0.8799], ["Ba", 0.5463, 0.3663, 0.6297], ["Ba", 0.9647, 0.0501, 0.5485], ["O", 0.5326, 0.6578, 0.4293], ["Ba", 0.4596, 0.5017, 0.7162], ["O", 0.344, 0.2879, 0.2465], ["O", 0.3655, 0.0409, 0.4787], ["Ba", 0.9742, 0.6194, 0.8702], ["O", 0.1947, 0.0636, 0.3716], ["O", 0.4018, 0.408, 0.509], ["O", 0.7575, 0.0521, 0.2455], ["Ba", 0.3184, 0.174, 0.5319], ["O", 0.3411, 0.6818, 0.5399], ["O", 0.4368, 0.0837, 0.297], ["O", 0.608, 0.6161, 0.3096], ["Ta", 0.6978, 0.3246, 0.4272], ["O", 0.3741, 0.9752, 0.6833], ["O", 0.1068, 0.9137, 0.2453], ["O", 0.1607, 0.2566, 0.3454], ["Ba", 0.7569, 0.8514, 0.4148], ["Ba", 0.7278, 0.5249, 0.796], ["Ba", 0.7857, 0.8676, 0.8869], ["Ba", 0.551, 0.5076, 0.2362], ["O", 0.9428, 0.885, 0.3608], ["Ba", 0.1568, 0.227, 0.7787], ["Ba", 0.1213, 0.7913, 0.716], ["O", 0.7575, 0.1691, 0.8737], ["O", 0.641, 0.2134, 0.6282], ["O", 0.9724, 0.8828, 0.7101], ["Ba", 0.6284, 0.5457, 0.4889], ["Ba", 0.826, 0.1659, 0.6226], ["O", 0.2348, 0.0549, 0.7931], ["Ba", 0.1761, 0.071, 0.6487], ["O", 0.4372, 0.6888, 0.221], ["Ba", 0.0283, 0.3051, 0.8873], ["Ba", 0.5211, 0.9404, 0.2622], ["Ba", 0.7871, 0.856, 0.2793], ["O", 0.7561, 0.9011, 0.796], ["Ta", 0.6309, 0.2466, 0.8516], ["Ba", 0.8326, 0.4199, 0.5589], ["Ba", 0.0701, 0.4431, 0.3503], ["O", 0.5123, 0.2998, 0.8373], ["Ba", 0.1716, 0.5597, 0.7884], ["O", 0.8016, 0.8802, 0.6107], ["O", 0.1619, 0.5986, 0.7014], ["O", 0.0153, 0.3406, 0.8083], ["O", 0.6415, 0.1404, 0.4235], ["Ba", 0.1432, 0.3613, 0.6739], ["O", 0.3966, 0.1329, 0.6117], ["Ba", 0.7594, 0.5495, 0.3416], ["Ba", 0.2734, 0.4493, 0.562], ["Ba", 0.402, 0.0209, 0.3962], ["O", 0.0115, 0.0562, 0.2883], ["O", 0.7599, 0.4011, 0.8734], ["O", 0.6195, 0.8921, 0.3298], ["Ba", 0.4325, 0.1699, 0.7474], ["O", 0.8587, 0.3521, 0.4046], ["Ba", 0.2975, 0.1123, 0.874], ["Ba", 0.902, 0.4693, 0.2459], ["O", 0.6505, 0.3736, 0.2743], ["Ba", 0.1388, 0.6223, 0.6121], ["Ba", 0.2529, 0.8481, 0.5274], ["O", 0.8629, 0.8375, 0.485], ["O", 0.1215, 0.1609, 0.4756], ["O", 0.1345, 0.2222, 0.6035], ["Ba", 0.4662, 0.6662, 0.3467], ["O", 0.9749, 0.6585, 0.6508], ["Ba", 0.8084, 0.9484, 0.6958], ["O", 0.1376, 0.5383, 0.2095], ["O", 0.5762, 0.6066, 0.7963], ["Ba", 0.9539, 0.2366, 0.4572], ["O", 0.5926, 0.9737, 0.6539], ["O", 0.6683, 0.4677, 0.7066], ["Ta", 0.5893, 0.7662, 0.792], ["Ba", 0.3283, 0.0878, 0.227], ["Ba", 0.8214, 0.149, 0.7858], ["Ta", 0.0481, 0.0747, 0.3509], ["Ba", 0.1203, 0.2789, 0.2541], ["O", 0.9806, 0.6397, 0.7806], ["O", 0.2124, 0.2679, 0.8706], ["Ba", 0.2821, 0.3396, 0.432], ["O", 0.8112, 0.6587, 0.2411], ["Ba", 0.3432, 0.6701, 0.457], ["O", 0.1878, 0.8469, 0.8826], ["O", 0.447, 0.7939, 0.785], ["O", 0.5699, 0.3103, 0.3877], ["Ba", 0.4099, 0.773, 0.6983], ["Ta", 0.2782, 0.6245, 0.2468], ["O", 0.2865, 0.7599, 0.2784], ["Ba", 0.7916, 0.6823, 0.6648], ["Ba", 0.5468, 0.7835, 0.5918], ["O", 0.9821, 0.0664, 0.8519], ["O", 0.9793, 0.5821, 0.3211], ["O", 0.9355, 0.1889, 0.7064], ["Ba", 0.4074, 0.852, 0.8651], ["O", 0.3941, 0.5808, 0.6373], ["O", 0.9216, 0.0916, 0.3845], ["O", 0.8287, 0.1724, 0.5327], ["O", 0.7749, 0.5108, 0.4299], ["O", 0.852, 0.7241, 0.8599], ["O", 0.6623, 0.2286, 0.79], ["O", 0.2105, 0.7898, 0.4173], ["O", 0.3103, 0.2596, 0.7028], ["O", 0.5086, 0.0948, 0.8817], ["O", 0.5589, 0.7629, 0.8598], ["O", 0.1237, 0.9548, 0.5516], ["Ba", 0.7628, 0.1411, 0.3399], ["Ba", 0.9093, 0.753, 0.5589], ["O", 0.6623, 0.3148, 0.491], ["Ba", 0.4016, 0.4848, 0.8576], ["O", 0.2666, 0.5109, 0.2915], ["Ba", 0.9949, 0.8862, 0.7986], ["Ta", 0.4904, 0.0491, 0.6326], ["Ba", 0.1265, 0.8136, 0.3246], ["Ba", 0.5978, 0.089, 0.5092], ["O", 0.7068, 0.5325, 0.5776], ["O", 0.0195, 0.6285, 0.5294], ["O", 0.1563, 0.4556, 0.4397], ["O", 0.9762, 0.4029, 0.625], ["Ba", 0.8964, 0.454, 0.7012], ["Ba", 0.0138, 0.5885, 0.4438], ["H", 0.6042, 0.2832, 0.2792], ["H", 0.0677, 0.9611, 0.2562], ["H", 0.8261, 0.1387, 0.2473], ["H", 0.8965, 0.7186, 0.2317], ["H", 0.6986, 0.1055, 0.8943], ["H", 0.2308, 0.5919, 0.9124], ["H", 0.1709, 0.8509, 0.9148], ["H", 0.0681, 0.1267, 0.8629]]}, "definitions": "The barrier for holes is the channel's valence edge less the insulator's, and that for electrons is the insulator's conduction edge less the channel's. By our own rule, the glass's valence edge passes over one filled level for every 20 anions, which in oxides usually puts it 0.2 to 0.7 eV under the highest, and with nitrogen can put it further. Its conduction edge passes over up to as many empty levels that are spread over fewer than ten atoms.", "notes_on_the_results": {"why_null": "Most of this design's stacks have no gap, so charge can cross their interfaces and pin the line-up. The mean barriers are left null, as are those of each stack with no gap."}, "run_times": ["r²SCAN and HSE06 on the channel in our DFT code, 2 runs (3 to 12 atoms): 17 to 235 s each on 16 vCPUs (AMD EPYC, Intel Xeon).", "melt, quench and vibrations of the glass with PET-MAD, 6 runs (90 atoms): 777 to 863 s each on 4 vCPUs (Intel Xeon).", "r²SCAN relaxation of the glass in our DFT code, 6 runs (90 atoms): 375 to 624 s each on 16 vCPUs (AMD EPYC).", "levels of the glass in our DFT code, once with HSE06 and twice with dielectric-dependent PBE0, 6 runs (90 atoms): 369 to 792 s each on 16 vCPUs (AMD EPYC, Intel Xeon).", "melt and quench of the film with PET-MAD, 16 runs (135 atoms): 1,082 to 2,100 s each on 4 vCPUs (AMD EPYC, Intel Xeon).", "relaxation of the sheet on the film with PET-MAD and D3, 16 runs (171 atoms): 198 to 643 s each on 4 vCPUs (AMD EPYC, Intel Xeon).", "r²SCAN+rVV10 relaxation of the stack in our DFT code, 16 runs (171 atoms): 162 to 581 s each on 16 vCPUs (AMD EPYC, Intel Xeon)."]}